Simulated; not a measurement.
{"formula": "BaSrPdGa", "space_group": "R3m", "property": "electric field gradients and quadrupole couplings", "method": {"name": "r²SCAN+rVV10", "program": "our DFT code", "known_error": "In our tests on 74 crystals, none a known magnet or with a U, 83 quadrupole couplings lay typically 10% from the measured ones, but small ones can be far off, and in four salts with nearly degenerate d orbitals Fe's Mössbauer splittings were mostly 1.6 to 3 times too large."}, "notes": ["The gradients are for atoms at rest. Vzz is the tensor's principal value of largest size. A coupling is the size of eQVzz/h, for the isotope's tabulated quadrupole moment Q (Stone, IAEA, INDC(NDS)-0833, 2021).", "The gradient at Pd is what is left of large parts that cancel. In our repeats of gradients over 0.3 × 10²¹ V/m² that passed our other checks, our DFT code's and VASP's sizes differed by over a quarter at 3 of 36 sites of Pd and 12 of 55 of Pt.", "The gradients are those of the magnetic state, whose order, uneven filling of the orbitals or slight distortion can give a site a gradient or an asymmetry that the structure's symmetry forbids. Where it makes a site's atoms differ, the largest is given. An NQR line leaves out the hyperfine field of that order, which would split it."], "caution": "Some of these results are doubtful; see the notes after them.", "structure": {"cell": {"a": 4.468, "c": 24.705}, "sites": [["Ba", "3a", 0, 0, 0], ["Sr", "3a", 0, 0, 0.1687], ["Pd", "3a", 0, 0, 0.4204], ["Ga", "3a", 0, 0, 0.7554]], "relaxed_in": "r²SCAN+rVV10", "starting_structure": "a calculated one from the Alexandria database"}, "values": {"sites": {"Ba": {"Vzz_1e21_V_per_m2": -4.2, "asymmetry": 0.0, "isotope": "137Ba", "quadrupole_coupling_size_MHz": 23.9, "highest_NQR_line_MHz": 12.0}, "Sr": {"Vzz_1e21_V_per_m2": 1.02, "asymmetry": 0.0, "isotope": "87Sr", "quadrupole_coupling_size_MHz": 7.56, "highest_NQR_line_MHz": 1.26}, "Pd": {"Vzz_1e21_V_per_m2": 9.08, "asymmetry": 0.0, "isotope": "105Pd", "quadrupole_coupling_size_MHz": 145, "highest_NQR_line_MHz": 43.5}, "Ga": {"Vzz_1e21_V_per_m2": 7.21, "asymmetry": 0.0, "Vzz_axis": "along c", "isotope": "69Ga", "quadrupole_coupling_size_MHz": 29.8, "highest_NQR_line_MHz": 14.9}}}, "ground_state": {"method": "r²SCAN+rVV10", "program": "our DFT code", "energy_above_hull_meV_per_atom": 35, "magnetic_order": "ferromagnetic", "kind_of_order_is_decided_in_this_method": false}, "notes_on_the_results": {"notes": ["By Löwdin's projections, Ga's p orbital along the axis of Vzz holds 0.77 electrons, and the two across it 0.77 each on average. These counts move charge from anions to cations, so they compare only between sites with like neighbours, and to about 0.03 electron. In our tests an imbalance of under 0.2 electron followed the gradient poorly.", "At Ba, Sr and Pd, a coarser mesh of k-points may change the gradient by up to a quarter, or by 0.04 × 10²¹ V/m² where it is small.", "The remaining notes are on the crystal's structure and ground state.", "The magnetic order is undecided, since no order with opposed spins was tried. DFT often gives a metal weak moments that the real one lacks, so this one's may not be real."]}, "run_times": {"this_property": ["Our DFT code, r²SCAN+rVV10 single point with electric field gradients, 2 runs (4 atoms, spin-polarised): 71 s (2,916 k-points) and 3.1 min (8,000 k-points) on 16 vCPUs (AMD EPYC).", "Our DFT code, r²SCAN+rVV10 single point (4 atoms, 1,728 k-points, spin-polarised): 66 s on 16 vCPUs (AMD EPYC).", "Together these used 87 vCPU-minutes."]}}